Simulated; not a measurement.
{"formula": "CsBaPuCl6", "space_group": "P-31c", "property": "electric field gradients and quadrupole couplings", "method": {"name": "r²SCAN+U (U = 1 eV on Pu)", "program": "dft", "known_error": "In our tests on 74 crystals, none a known magnet or with a U, 83 quadrupole couplings lay typically 10% from the measured ones, but small ones can be far off, and in four salts with nearly degenerate d orbitals Fe's Mössbauer splittings were mostly 1.6 to 3 times too large."}, "notes": ["The gradients are for atoms at rest. Vzz is the tensor's principal value of largest size. A coupling is the size of eQVzz/h, for the isotope's tabulated quadrupole moment Q (Stone, IAEA, INDC(NDS)-0833, 2021).", "Spin–orbit coupling is left out, which can move the gradients at and beside Pu. In our tests it moved some heavy elements' by next to nothing, and Bi's in Bi₂Se₃ by over half.", "The remaining notes are on the crystal's structure and ground state.", "With spin–orbit coupling a gap in r²SCAN+U is usually too narrow, so it needn't be nearer the real one than the gap without.", "r²SCAN+U can choose the wrong magnetic order, or give one to a crystal that really has none."], "caution": "The crystal's structure or ground state is in some doubt; see the notes after the results.", "structure": {"cell": {"a": 7.81, "c": 13.958}, "sites": [["Cs", "2b", 0, 0, 0], ["Ba", "2c", "1/3", "2/3", 0.25], ["Pu", "2d", "2/3", "1/3", 0.25], ["Cl", "12i", 0.0316, 0.3881, 0.6401]], "relaxed_in": "r²SCAN+U (U = 1 eV on Pu)", "starting_structure": "a calculated one from the Alexandria database"}, "values": {"sites": {"Cs": {"Vzz_1e21_V_per_m2": 0.77, "asymmetry": 0.47, "isotope": "133Cs", "quadrupole_coupling_size_MHz": 0.064, "highest_NQR_line_MHz": 0.013}, "Ba": {"Vzz_1e21_V_per_m2": 5.94, "asymmetry": 0.14, "isotope": "137Ba", "quadrupole_coupling_size_MHz": 33.9, "highest_NQR_line_MHz": 17.0}, "Pu": {"Vzz_1e21_V_per_m2": null}, "Cl": {"Vzz_1e21_V_per_m2": 3.36, "asymmetry": 0.61, "Vzz_axis": "towards a neighbouring Pu", "isotope": "35Cl", "quadrupole_coupling_size_MHz": 6.65, "highest_NQR_line_MHz": 3.53}}}, "ground_state": {"method": "r²SCAN+U", "program": "dft", "energy_above_hull_meV_per_atom": 52, "magnetic_order": "ferromagnetic", "kind_of_order_is_decided_in_this_method": false}, "notes_on_the_results": {"notes": ["In 10²¹ V/m², Vzz comes out as +9.39 (asymmetry 0.24) at Pu. That isn't given as a value, since the f shell may be partly filled, and this calculation can't be relied on for which of its orbitals are filled.", "By Löwdin's projections, Cl's p orbital along the axis of Vzz holds 1.78 electrons, and the two across it 1.84 each on average. These counts move charge from anions to cations, so they compare only between sites with like neighbours, and to about 0.03 electron. In our tests an imbalance of under 0.2 electron followed the gradient poorly.", "The gradients are those of the magnetic state, whose order, uneven filling of the orbitals or slight distortion can give a site a gradient or an asymmetry that the structure's symmetry forbids. Where it makes a site's atoms differ, the largest is given. Vzz runs from +2.32 to +3.36 at Cl. An NQR line leaves out the hyperfine field of that order, which would split it.", "The remaining notes are on the crystal's structure and ground state.", "The ground state's moments on plutonium are the spins alone, without the orbital moments that spin–orbit coupling brings. The real moments on plutonium, and their order, may be quite different, or they may vanish.", "The magnetic order is undecided, since the lowest states are too close to rank with confidence. The spins lie 7.8 Å or more apart and hardly couple, so they would be paramagnetic at all but the lowest temperatures.", "An order of the f orbitals strains the crystal by up to 0.4% and shifts atoms by up to 0.04 Å, which is averaged out in the structure that is given.", "The electrons with a U may settle in several states, and this is the lowest that a search found in this cell."]}, "run_times": {"this_property": ["r²SCAN+U single point with electric field gradients (18 atoms, 60 k-points, spin-polarised): 1.7 min on 16 vCPUs (Intel Xeon).", "r²SCAN+U single point (18 atoms, 60 k-points, spin-polarised): 2.2 min on 16 vCPUs (Intel Xeon).", "Together these used 63 vCPU-minutes."]}}